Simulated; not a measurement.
{"what": "The passage of one In atom through monolayer h-BN with a Stone–Wales defect.", "series": ["Metals through monolayer h-BN with a Stone–Wales defect (the metal changes)", "In through openings in monolayer h-BN (the opening changes)", "In through sheets with a Stone–Wales defect (the sheet changes)"], "method": "Plane-wave PAW DFT in our DFT code, with a smooth cutoff about 510 eV, Gaussian smearing of 0.01 eV, a dipole correction and a search for lower electronic states at each minimum and top. Structures, and every value that names no other method, are from r²SCAN+rVV10 on Γ alone, at its own lattice constant. The values of HSE06+rVV10, rev-vdW-DF2, RPBE are single points at those structures, and not their own minima or saddles. HSE06's rVV10 has our DFT code's own fitted damping. RPBE has no dispersion. The periodic cell is neutral, with one guest, and the sheet free-standing, with no substrate, metal film or field. Energies are static, with no zero-point or thermal terms, and with collinear spin and no spin–orbit coupling.", "search": "The learned potential PET-MAD-S 1.6 proposed the structures: it dropped the atom on up to ten spots of each face (or of one, where they're alike) and put it at 16 random places in the sheet, all within 2.5 Å of the defect's middle, and relaxed 10 ways through, of which 1 had its minima relaxed in DFT. The minima and tops given here were then relaxed in r²SCAN+rVV10, with every atom free and the cell fixed, the tops by a climbing elastic band. The atom was also dropped into the widest channel in r²SCAN+rVV10 itself. The path is the lowest over all those hops, which may be joined through copies by symmetry. Hops that looked far lower than the highest weren't climbed. No path was tried on which the atom stays behind in place of one of the sheet's, so a lower route may exist.", "lab_check": "The barriers are unchecked, as we found no measured one for a metal's passage through a known opening. Against related measurements, mostly on supported sheets or bulk crystals, r²SCAN+rVV10 missed two of our marks. Taking a top under the free atom's energy plus 0.3 eV as passable, it gave 4 of 5 reported outcomes (3 of them inferred with DFT's help), but not the only one that was blocked, Au at bilayer silica. For K on graphene it gave a binding 46% (0.46 eV) stronger, and a height just over 7% lower, than those on graphite, against marks of 25% and 7%. It met our marks on 6 bond lengths in graphene's holes (1.2% off on average; 4 are EXAFS fits of N-doped carbon powders) and on adatoms' sites and magnetism (5 of 6 right, but not Co's site).", "known_errors": "The search can miss a lower path or minimum. A second one, with other random starts and twice the effort, moved 5 of 58 random cases' barriers by over 0.1 eV: one down by 0.4 eV (53%), and four up by 8 to 14%. Another learned potential led DFT to a barrier over 0.1 eV lower in 2 of 27 (by 4 to 5%), and to such a deeper minimum in 1 of 28 (by 7% of its binding). Cells about twice as large moved 10 barriers by 0.05 eV on average (1.5% of their mean, but 45% of the smallest), and their binding energies by up to 7%, though the cases that depend most on the k-mesh weren't among them. In 4 cases VASP, on the same structures, differed by up to 0.02 eV in the barrier (at most 8%) and up to 0.13 eV in the binding energy (29% of that one).", "definitions": "A minimum counts if the guest has pulled none of the sheet's atoms from its place and lies within 3.3 Å of the defect's axis, or else only where no other was found. A landing is the lowest such one that an atom dropped from that side relaxed into, which can lie within the sheet, or at which the proposed paths stopped at over 0.5 Å from the middle on that side, if the way from there has the same top. A barrier is the path's top over that landing, so it leaves out the energy to get away again afterwards. The binding energy is the free atom's and the empty sheet's, less that of the deepest minimum that counts, which needn't lie on the path. A height is over the sheet's middle plane, as that lies about the atom. The solid metal is tetragonal In.", "empty_sheet": {"cell": "B36N36", "unstrained_lattice_constant_A": 2.499, "faces_are_alike": false, "widest_straight_channel_radius_to_the_nuclei_A": 1.52, "buckling_A": 1.64, "cell_moment_muB": {"r²SCAN+rVV10": 0.0, "HSE06+rVV10": 0.0, "rev-vdW-DF2": 0.0, "RPBE": 0.0}, "highest_filled_and_lowest_empty_level_from_the_upper_vacuum_eV": {"r²SCAN+rVV10": [-5.66, -1.74], "HSE06+rVV10": [-6.22, -1.52]}, "about": "This is the lowest form that was found from starts near the plain cut. One whose atoms have hopped to other sites could be lower.", "largest_move_as_the_opening_relaxed_A": 0.89}, "free_atom_moment_muB": {"r²SCAN+rVV10": 1.0, "HSE06+rVV10": 1.0, "rev-vdW-DF2": 1.0, "RPBE": 1.0}, "outcome": "In the atom's deepest minimum the rotated bond has turned back, so the defect is gone, which gains the sheet alone 7.2 eV in r²SCAN+rVV10. The lowest path that was found goes by way of that healed sheet, so its top is no barrier for passing through the defect, and neither that nor a binding energy is given.", "landing_from_above": {"height_A": 3.0, "nearest_neighbours_A": {"N": [2.98], "B": [3.27, 3.28]}, "guest_hirshfeld_moment_muB": 0.81, "guest_bader_charge_e": 0.06, "sheet_bonds_opened": ["B–B from 1.69 to 2.49 Å", "N–N from 1.45 to 2.50 Å"], "sheet_bonds_made": ["B–N from 2.47 to 1.45 Å", "B–N from 2.64 to 1.44 Å"], "largest_move_of_a_sheet_atom_A": 1.06, "cell_moment_muB": {"r²SCAN+rVV10": 1.0, "HSE06+rVV10": 1.0, "rev-vdW-DF2": 1.0, "RPBE": 1.0}, "highest_filled_and_lowest_empty_level_from_the_upper_vacuum_eV": {"r²SCAN+rVV10": [-2.97, -2.4], "HSE06+rVV10": [-3.11, -2.22]}}, "landing_from_below": {"height_A": -3.0, "nearest_neighbours_A": {"N": [2.98], "B": [3.28, 3.28]}, "guest_hirshfeld_moment_muB": 0.81, "guest_bader_charge_e": 0.06, "sheet_bonds_opened": ["B–B from 1.69 to 2.49 Å", "N–N from 1.45 to 2.50 Å"], "sheet_bonds_made": ["B–N from 2.47 to 1.45 Å", "B–N from 2.64 to 1.44 Å"], "largest_move_of_a_sheet_atom_A": 1.05, "cell_moment_muB": {"r²SCAN+rVV10": 1.0, "HSE06+rVV10": 1.0, "rev-vdW-DF2": 1.0, "RPBE": 1.0}, "highest_filled_and_lowest_empty_level_from_the_upper_vacuum_eV": {"r²SCAN+rVV10": [-2.82, -2.26], "HSE06+rVV10": [-2.99, -2.1]}}, "top_of_the_path": {"height_A": -0.18, "nearest_neighbours_A": {"N": [1.96, 1.98], "B": [2.25, 2.42]}, "guest_hirshfeld_moment_muB": 0.18, "guest_bader_charge_e": 1.44, "sheet_bonds_opened": ["B–N from 1.46 to 3.57 Å", "N–N from 1.45 to 3.48 Å"], "largest_move_of_a_sheet_atom_A": 2.87, "cell_moment_muB": {"r²SCAN+rVV10": 1.0, "HSE06+rVV10": 1.0, "rev-vdW-DF2": 1.0, "RPBE": 1.0}, "highest_filled_and_lowest_empty_level_from_the_upper_vacuum_eV": {"r²SCAN+rVV10": [-4.72, -3.57], "HSE06+rVV10": [-5.1, -3.42]}, "energy_of_bending_the_sheet_alone_eV": 5.63}, "path": {"about": "From above to below, in r²SCAN+rVV10. Energies count from the landing from above, and the images' include the smearing's entropy.", "steps": [{"minimum_eV": 0.0, "height_A": 3.0, "nearest_neighbours_A": {"N": [2.98], "B": [3.27, 3.28]}}, {"hop": "not climbed, as it looked far lower than the highest"}, {"minimum_eV": 7.27, "height_A": 1.76, "nearest_neighbours_A": {"N": [2.05, 2.07]}}, {"hop": "climbed", "top_eV": 8.21, "images_height_A": [1.76, 1.66, 1.24, -0.18, -1.5, -1.76, -2.32, -2.99, -3.0], "images_eV": [7.27, 7.34, 7.62, 8.21, 7.19, 7.38, 5.36, 0.29, 0.0], "images_cell_moment_muB": [1.0, 1.0, 1.0, 1.0, 1.0, 1.0, 1.0, 1.0, 1.0], "its_dips_relaxed": [{"minimum_eV": 7.18, "height_A": -1.54, "nearest_neighbours_A": {"N": [2.06, 2.12]}}]}, {"minimum_eV": 0.0, "height_A": -3.0, "nearest_neighbours_A": {"N": [2.98], "B": [3.28, 3.28]}}], "crosses_this_far_from_the_axis_A": 0.4}, "structures": {"about": "Cartesian positions in Å, from r²SCAN+rVV10, of the guest and of 24 of the sheet's atoms about its way.", "cell": [[14.996, 0.0, 0.0], [-7.498, 12.987, 0.0], [0.0, 0.0, 14.0]], "empty": ["B -0.38 -0.44 -0.41", "N 0.29 0.62 0.12", "B -1.72 2.45 0.18", "N -0.36 1.90 0.38", "N -1.79 3.93 0.28", "B 1.82 -3.98 -0.34", "B 0.43 -1.92 -0.59", "N 1.75 -2.51 -0.36", "B 1.76 0.66 0.34", "N 2.94 -0.26 0.14", "B 0.75 2.72 0.72", "N 1.98 1.99 0.79", "N 0.67 4.13 0.76", "B 2.96 -1.73 -0.09", "B 4.28 0.40 0.23", "B 3.22 2.64 0.67", "N -4.33 -0.40 -0.32", "N -3.21 -2.63 -0.62", "B -3.01 0.27 -0.32", "N -1.82 -0.55 -0.58", "N -2.97 1.72 -0.06", "B -0.67 -4.13 -0.63", "B -1.95 -1.98 -0.74", "N -0.71 -2.74 -0.86"], "landing_from_above": ["In -0.91 1.63 3.02", "B -0.62 0.35 0.02", "N 0.63 -0.36 -0.03", "B -1.88 2.53 0.02", "N -0.63 1.80 0.05", "N -1.88 3.97 -0.03", "B 1.87 -3.97 -0.01", "B 0.63 -1.81 -0.02", "N 1.88 -2.53 -0.02", "B 1.88 0.36 -0.01", "N 3.12 -0.36 -0.01", "B 0.63 2.53 0.02", "N 1.87 1.80 0.01", "N 0.62 3.97 0.01", "B 3.12 -1.80 -0.01", "B 4.37 0.36 0.00", "B 3.13 2.53 0.01", "N -4.37 -0.36 0.01", "N -3.12 -2.53 0.01", "B -3.13 0.36 0.01", "N -1.88 -0.36 0.01", "N -3.13 1.80 0.01", "B -0.62 -3.97 0.00", "B -1.87 -1.81 0.00", "N -0.62 -2.53 -0.01"], "landing_from_below": ["In -0.90 1.64 -3.02", "B -0.62 0.35 -0.02", "N 0.63 -0.36 0.03", "B -1.88 2.53 -0.02", "N -0.63 1.80 -0.05", "N -1.88 3.97 0.03", "B 1.87 -3.97 0.01", "B 0.63 -1.81 0.02", "N 1.88 -2.53 0.02", "B 1.88 0.36 0.01", "N 3.12 -0.36 0.01", "B 0.63 2.53 -0.02", "N 1.87 1.80 -0.01", "N 0.62 3.97 -0.01", "B 3.12 -1.80 0.02", "B 4.37 0.36 0.00", "B 3.13 2.53 -0.01", "N -4.37 -0.36 -0.01", "N -3.12 -2.53 -0.01", "B -3.13 0.36 -0.01", "N -1.87 -0.36 -0.01", "N -3.13 1.80 -0.01", "B -0.62 -3.97 0.00", "B -1.87 -1.81 0.00", "N -0.62 -2.53 0.01"], "top_of_the_path": ["In -0.35 0.17 -0.98", "B 1.04 -1.08 -2.24", "N 1.64 0.10 -2.36", "B -1.89 2.59 -0.27", "N -0.60 2.06 -0.56", "N -1.91 4.01 0.00", "B 1.83 -3.97 -0.08", "B 0.54 -2.08 -0.95", "N 1.83 -2.54 -0.40", "B 2.23 0.60 -1.12", "N 3.16 -0.30 -0.43", "B 0.66 2.69 -0.41", "N 1.94 1.93 -0.56", "N 0.63 4.06 -0.01", "B 3.08 -1.77 -0.30", "B 4.36 0.39 -0.02", "B 3.13 2.59 -0.06", "N -4.45 -0.37 0.04", "N -3.23 -2.59 0.01", "B -3.23 0.31 -0.34", "N -2.19 -0.55 -0.79", "N -3.13 1.79 -0.23", "B -0.70 -4.01 -0.09", "B -2.05 -1.93 -0.48", "N -0.75 -2.65 -0.56"]}, "run_times": ["relaxation with r²SCAN+rVV10 in our DFT code (2 atoms): 4 s on 8 vCPUs (AMD EPYC).", "starting structures, relaxed by the learned potential PET-MAD-S 1.6 (72 atoms): 128 s on 4 vCPUs (AMD EPYC).", "r²SCAN+rVV10 relaxations in our DFT code, with searches for lower electronic states, 17 runs (72 to 73 atoms): 30 to 372 s each on 16 vCPUs (AMD EPYC, AMD EPYC 9755, Intel Xeon).", "a search for resting places and paths, by the learned potential PET-MAD-S 1.6 (73 atoms): 2,044 s on 8 vCPUs (AMD EPYC).", "r²SCAN+rVV10 climbing elastic band in our DFT code, with a search for lower electronic states at its top, 2 runs (73 atoms): 1,072 to 1,211 s each on 16 vCPUs (AMD EPYC, Intel Xeon).", "single points in our DFT code, with searches for lower electronic states, by r²SCAN+rVV10, rev-vdW-DF2, RPBE, 5 runs (1 to 73 atoms): 46 to 350 s each on 16 vCPUs (AMD EPYC, Intel Xeon).", "HSE06+rVV10 single point in our DFT code, started from r²SCAN+rVV10's, with searches for lower electronic states, 3 runs (73 atoms): 27 to 29 s each on one H100.", "single points in our DFT code, with searches for lower electronic states, by r²SCAN+rVV10 (72 atoms): 91 s on 16 vCPUs (Intel Xeon).", "HSE06+rVV10 single point in our DFT code, started from r²SCAN+rVV10's, with searches for lower electronic states, 2 runs (1 to 72 atoms): 19 to 37 s each on one H200.", "r²SCAN+rVV10 relaxation of the solid metal in our DFT code (1 atoms): 18 s on 8 vCPUs (AMD EPYC)."]}